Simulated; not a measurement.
{"formula": "Ca5Pd4In", "space_group": "P4/mmm", "property": "relaxed structure and formation energy", "method": {"name": "r²SCAN", "program": "dft", "known_error": "On alloys and other crystals with few anions or none in our tests, it missed measured formation enthalpies by 0.05 eV per atom and volumes by 1.5% on average. Its competing phases and elements may have used any of our builds. Put on one zero, their energies agreed within 0.13 meV per atom in nine of ten, but about one magnetic run in fifty ended in another state."}, "notes": ["A learned potential took the relaxation's first steps, and DFT finished it. No distortion of lower symmetry was looked for, except any that an order of spins or orbitals brings, so the crystal may be unstable against one.", "The hull is built from a list of measured and predicted phases of these elements, in the same method. Most of those were relaxed by a learned potential and then loosely by DFT, which in a few left the potential's cell as it was.", "In our tests the cohesive energies of 22 transition metals missed by 0.4 eV per atom on average, and a compound carries its elements' errors in proportion.", "The states at the Fermi level are averaged over about 0.1 eV.", "A label such as Ca1 counts that element's sites, in the structure's order.", "The formation energy is relative to fcc Ca, fcc Pd (ferromagnetic in r²SCAN, unlike the real metal; the moments lower that metal by about 10 meV per Pd atom) and tetragonal In.", "Our list of phases has no other structure of this formula, so none was compared."], "values": {"formation_energy_eV_per_atom": -0.632, "energy_above_hull_meV_per_atom": 63, "cohesive_energy_eV_per_atom": 3.55, "band_gap_eV": 0.0, "states_at_fermi_level_per_eV_per_atom": 0.41, "unenhanced_sommerfeld_coefficient_mJ_per_K2_per_mol_of_atoms": 0.96, "density_g_per_cm3": 5.4, "volume_Å3_per_atom": 22.78, "magnetic_order": "none", "dimensions_of_bonding": 3, "is_polar": false, "nearest_neighbours_Å": {"Ca–Pd": 3.03, "Ca–In": 3.3}, "neighbours": {"Ca1": "8 Pd at 3.05 Å and 6 Ca (2 at 3.40 and 4 at 3.57 Å)", "Ca2": "8 Pd (4 at 3.03 and 4 at 3.04 Å) and 6 Ca (1 at 3.40, 1 at 3.42 and 4 at 3.57 Å)", "Ca3": "4 Pd at 3.05 Å, 4 In at 3.30 Å and 5 Ca (1 at 3.42 and 4 at 3.57 Å)", "Pd1": "8 Ca (4 at 3.03 and 4 at 3.05 Å) and 6 Pd (1 at 3.39, 1 at 3.42 and 4 at 3.57 Å)", "Pd2": "8 Ca (4 at 3.04 and 4 at 3.05 Å) and 5 Pd (1 at 3.39 and 4 at 3.57 Å)", "In": "8 Ca at 3.30 Å and 4 In at 3.57 Å"}, "shortest_distances_of_other_pairs_Å": {"Pd–In": 3.85}, "lowest_mixture_of_other_formulas": [{"formula": "Ca3Pd2", "space_group": "R-3", "share_of_atoms": 0.5, "formation_energy_eV_per_atom": -0.621, "structure_is_from": "the Materials Project"}, {"formula": "Ca2Pd2In", "space_group": "C2/c", "share_of_atoms": 0.5, "formation_energy_eV_per_atom": -0.768, "structure_is_from": "the Materials Project"}], "energy_above_that_mixture_meV_per_atom": 63}, "structure": {"cell": {"a": 3.566, "c": 17.915}, "sites": [["Ca", "1a", 0, 0, 0], ["Ca", "2g", 0, 0, 0.1897], ["Ca", "2g", 0, 0, 0.3808], ["Pd", "2h", 0.5, 0.5, 0.0955], ["Pd", "2h", 0.5, 0.5, 0.2848], ["In", "1d", 0.5, 0.5, 0.5]], "relaxed_in": "r²SCAN", "before_relaxation": {"source": "a calculated one from the Alexandria database", "space_group": "P4/mmm", "cell": {"a": 3.601, "c": 17.971}, "sites": [["Ca", "1a", 0, 0, 0], ["Ca", "2g", 0, 0, 0.1892], ["Ca", "2g", 0, 0, 0.3789], ["Pd", "2h", 0.5, 0.5, 0.0952], ["Pd", "2h", 0.5, 0.5, 0.2853], ["In", "1d", 0.5, 0.5, 0.5]]}}, "notes_on_the_results": {"notes": ["No lower state came from starting with parallel or opposed spins."]}, "run_times": {"relaxation_and_ground_state": ["The learned potential PET-MAD, first guess at the structure, which DFT may not use (10 atoms): 18 s on 4 vCPUs (AMD EPYC).", "r²SCAN single point, 8 runs (10 atoms): from 10 s (144 k-points, light settings) to 18 s (144 k-points, spin-polarised, light settings) on 4 vCPUs (AMD EPYC), summing to 1.9 min.", "r²SCAN single point, 4 runs (20 atoms, spin-polarised, light settings): from 12 s to 19 s (both of those: 72 k-points) on 16 vCPUs (AMD EPYC), summing to 61 s.", "r²SCAN relaxation (10 atoms, 162 k-points, 8 steps): 28 s on 4 vCPUs (AMD EPYC).", "r²SCAN relaxation (10 atoms, 392 k-points, 5 steps): 15 s on 16 vCPUs (AMD EPYC).", "r²SCAN single point with band energies (10 atoms, 256 k-points, bands at 124 k-points): 8 s on 16 vCPUs (AMD EPYC).", "Together these used 33 vCPU-minutes."]}}